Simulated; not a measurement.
{"formula": "Sr2PbZrO6", "space_group": "P2_1/c", "property": "phonon spectrum", "method": {"name": "harmonic phonons by finite displacements in r²SCAN", "program": "The DFT code for the forces and phonopy 4.13 for the interpolation, with our own scripts for the force constants and sums", "known_error": "In our tests of r²SCAN on insulators without moments, the highest optical frequency at Γ, without any longitudinal shift, was typically 1.3% from the measured one (91 crystals) and the entropy at 298 K 1.2% (62), with nine in ten within about 6 and 4%, but one soft polar mode was 30% too low."}, "notes": ["The force constants are from frozen waves at 8 distinct wavevectors, on a superlattice that is at least 11 Å across.", "The LO–TO splitting is from Born charges and ε∞ found by perturbation theory with r²SCAN.", "The sums over the modes are given whether or not the crystal survives to each temperature, and leave out anharmonicity and thermal expansion.", "An instability between the calculated wavevectors could be missed, as could a weak one to a uniform strain.", "The Debye temperature is that of a Debye spectrum with the same mean frequency, and can lie far from the usual one, which rests on the sound waves.", "The dispersion's lines are in the reciprocal axes of the conventional cell, and run from Γ up to the wave that doubles the primitive cell. A point with * is interpolated, which is least sure for the lowest branches, and can make a real mode imaginary. At ζ = 0 the longitudinal modes have their shift for that direction.", "Wavevectors q are in the reciprocal axes of the conventional cell.", "The vibrations are calculated without spin–orbit coupling, which can shift them with such heavy atoms.", "The remaining notes are on the crystal's structure and ground state.", "The gap in r²SCAN is typically 20 to 30% too narrow, by our tests."], "values": {"has_imaginary_modes": false, "highest_frequency_cm-1": 713, "optical_frequencies_at_gamma_cm-1": [84, 92, 102, 105, 107, 112, 114, 116, 117, 123, 126, 141, 142, 143, 148, 154, 166, 178, 182, 189, 192, 195, 210, 212, 232, 237, 241, 249, 250, 261, 267, 285, 287, 292, 295, 300, 312, 318, 346, 354, 367, 379, 384, 416, 427, 480, 480, 485, 504, 505, 512, 521, 522, 531, 651, 707, 712], "frequencies_at_zone_boundary_cm-1": {"q = (0, 0, 1/2)": [60, 60, 63, 63, 98, 98, 106, 106, 109, 109, 122, 122, 128, 128, 137, 137, 150, 150, 167, 167, 180, 180, 191, 191, 209, 209, 224, 224, 235, 235, 254, 254, 269, 269, 282, 282, 300, 300, 304, 304, 356, 356, 371, 371, 400, 400, 409, 409, 481, 481, 490, 490, 509, 509, 526, 526, 659, 659, 711, 711], "q = (1/2, 1/2, 1/2)": [66, 66, 79, 79, 96, 96, 102, 102, 106, 106, 109, 109, 117, 117, 125, 125, 144, 144, 185, 185, 187, 187, 191, 191, 219, 219, 222, 222, 245, 245, 261, 261, 263, 263, 305, 305, 306, 306, 324, 324, 339, 339, 342, 342, 418, 418, 430, 430, 483, 483, 501, 501, 515, 515, 518, 518, 651, 651, 707, 707], "q = (1/2, 0, 0)": [71, 77, 77, 82, 86, 88, 95, 98, 101, 106, 108, 116, 137, 147, 151, 154, 154, 154, 166, 169, 181, 187, 191, 191, 194, 208, 212, 219, 220, 224, 258, 259, 279, 280, 282, 285, 295, 302, 310, 316, 328, 334, 349, 354, 420, 421, 423, 423, 428, 441, 441, 447, 534, 537, 540, 550, 666, 668, 712, 713], "q = (0, 1/2, 1/2)": [73, 73, 79, 79, 88, 88, 91, 91, 106, 106, 112, 112, 146, 146, 162, 162, 164, 164, 168, 168, 176, 176, 197, 197, 207, 207, 222, 222, 229, 229, 252, 252, 272, 272, 278, 278, 313, 313, 327, 327, 334, 334, 353, 353, 405, 405, 407, 407, 440, 440, 449, 449, 542, 542, 545, 545, 667, 667, 712, 712], "q = (1/2, 0, 1/2)": [75, 75, 78, 78, 91, 91, 96, 96, 106, 106, 114, 114, 135, 135, 146, 146, 156, 156, 160, 160, 186, 186, 189, 189, 202, 202, 217, 217, 245, 245, 250, 250, 277, 277, 287, 287, 296, 296, 321, 321, 334, 334, 350, 350, 417, 417, 428, 428, 436, 436, 487, 487, 515, 515, 540, 540, 663, 663, 712, 712], "q = (1/2, 1/2, 0)": [80, 80, 85, 85, 91, 91, 96, 96, 102, 102, 110, 110, 118, 118, 122, 122, 164, 164, 178, 178, 187, 187, 191, 191, 216, 216, 227, 227, 251, 251, 261, 261, 278, 278, 298, 298, 300, 300, 316, 316, 338, 338, 341, 341, 422, 422, 424, 424, 454, 454, 505, 505, 512, 512, 529, 529, 658, 658, 708, 708], "q = (0, 1/2, 0)": [80, 80, 82, 82, 90, 90, 94, 94, 104, 104, 118, 118, 126, 126, 149, 149, 153, 153, 175, 175, 187, 187, 192, 192, 205, 205, 233, 233, 238, 238, 262, 262, 267, 267, 287, 287, 290, 290, 322, 322, 347, 347, 360, 360, 391, 391, 420, 420, 447, 447, 489, 489, 515, 515, 545, 545, 663, 663, 711, 711]}, "dispersion_cm-1": {"(ζ, 0, 0)": {"ζ = 0": [0, 0, 0, 84, 92, 102, 107, 107, 112, 114, 116, 117, 126, 127, 142, 143, 143, 148, 154, 166, 178, 182, 189, 192, 210, 212, 231, 232, 237, 245, 250, 253, 261, 267, 285, 287, 292, 295, 312, 314, 346, 354, 367, 379, 384, 411, 416, 427, 480, 480, 485, 504, 505, 512, 521, 525, 651, 668, 707, 712], "ζ = 1/4*": [54, 54, 81, 91, 94, 94, 98, 102, 104, 104, 118, 120, 131, 134, 134, 138, 142, 154, 161, 162, 175, 187, 191, 204, 207, 214, 219, 228, 229, 239, 251, 258, 264, 273, 285, 288, 293, 300, 314, 315, 336, 343, 358, 370, 399, 419, 420, 426, 449, 453, 467, 472, 526, 527, 527, 537, 661, 669, 709, 713], "ζ = 1/2": [71, 77, 77, 82, 86, 88, 95, 98, 101, 106, 108, 116, 137, 147, 151, 154, 154, 154, 166, 169, 181, 187, 191, 191, 194, 208, 212, 219, 220, 224, 258, 259, 279, 280, 282, 285, 295, 302, 310, 316, 328, 334, 349, 354, 420, 421, 423, 423, 428, 441, 441, 447, 534, 537, 540, 550, 666, 668, 712, 713]}, "(0, ζ, 0)": {"ζ = 0": [0, 0, 0, 84, 92, 104, 105, 107, 112, 114, 117, 117, 123, 126, 141, 143, 146, 148, 154, 166, 178, 189, 190, 192, 195, 212, 227, 234, 237, 241, 249, 251, 267, 285, 287, 292, 295, 300, 312, 318, 346, 350, 367, 378, 379, 384, 416, 432, 480, 480, 485, 504, 505, 520, 522, 531, 651, 666, 707, 712], "ζ = 1/4*": [46, 47, 75, 90, 93, 96, 98, 104, 112, 114, 115, 116, 121, 128, 132, 138, 149, 152, 165, 176, 179, 190, 192, 193, 203, 213, 224, 235, 240, 244, 250, 255, 269, 280, 283, 290, 292, 297, 309, 331, 341, 344, 371, 375, 378, 386, 418, 427, 458, 463, 484, 498, 509, 520, 537, 539, 656, 665, 708, 713], "ζ = 1/2": [80, 80, 82, 82, 90, 90, 94, 94, 104, 104, 118, 118, 126, 126, 149, 149, 153, 153, 175, 175, 187, 187, 192, 192, 205, 205, 233, 233, 238, 238, 262, 262, 267, 267, 287, 287, 290, 290, 322, 322, 347, 347, 360, 360, 391, 391, 420, 420, 447, 447, 489, 489, 515, 515, 545, 545, 663, 663, 711, 711]}, "(0, 0, ζ)": {"ζ = 0": [0, 0, 0, 84, 93, 102, 106, 107, 112, 114, 116, 117, 126, 136, 141, 142, 143, 148, 154, 166, 178, 182, 192, 194, 210, 211, 229, 232, 237, 242, 250, 257, 261, 267, 285, 287, 292, 299, 312, 317, 346, 354, 367, 379, 384, 394, 416, 427, 480, 480, 485, 504, 505, 512, 521, 531, 651, 667, 707, 712], "ζ = 1/4*": [32, 34, 59, 78, 85, 100, 102, 104, 109, 119, 122, 124, 127, 134, 140, 141, 145, 145, 157, 169, 175, 183, 191, 198, 204, 215, 222, 231, 233, 241, 251, 255, 263, 270, 283, 285, 295, 298, 307, 313, 348, 359, 364, 380, 386, 398, 411, 422, 480, 481, 485, 501, 506, 511, 522, 530, 653, 665, 709, 712], "ζ = 1/2": [60, 60, 63, 63, 98, 98, 106, 106, 109, 109, 122, 122, 128, 128, 137, 137, 150, 150, 167, 167, 180, 180, 191, 191, 209, 209, 224, 224, 235, 235, 254, 254, 269, 269, 282, 282, 300, 300, 304, 304, 356, 356, 371, 371, 400, 400, 409, 409, 481, 481, 490, 490, 509, 509, 526, 526, 659, 659, 711, 711]}}, "density_of_states": {"bin_width_cm-1": 40, "percent_of_modes": [0, 4, 15, 10, 10, 9, 8, 9, 7, 2, 6, 5, 4, 5, 0, 0, 3, 3]}, "mean_frequency_cm-1": 284, "mean_frequency_by_element_cm-1": {"Sr": 130, "Pb": 148, "Zr": 229, "O": 367}, "debye_temperature_of_the_mean_frequency_K": 545, "widest_gap_cm-1": 101, "branch_groups": [{"branches": 56, "range_cm-1": [0, 550], "kinetic_energy_percent": {"O": 57, "Sr": 21, "Pb": 11, "Zr": 11}}, {"branches": 2, "range_cm-1": [651, 670], "kinetic_energy_percent": {"O": 94}}, {"branches": 2, "range_cm-1": [707, 713], "kinetic_energy_percent": {"O": 99}}], "zero_point_energy_meV_per_atom": 52.8, "vibrational_free_energy_meV_per_atom": {"50 K": 53, "100 K": 50, "200 K": 38, "298 K": 17, "600 K": -86, "1000 K": -279}, "vibrational_entropy_J_per_K_mol_atoms": {"50 K": 1.8, "100 K": 6.8, "200 K": 16.6, "298 K": 24.3, "600 K": 40.0, "1000 K": 52.4}, "isochoric_heat_capacity_J_per_K_mol_atoms": {"50 K": 4.2, "100 K": 10.4, "200 K": 17.6, "298 K": 20.8, "600 K": 23.7, "1000 K": 24.5}, "isochoric_specific_heat_at_298_K_J_per_g_K": 0.365, "mean_on_site_force_constant_N_per_m": {"Sr": 107, "Pb": 353, "Zr": 338, "O": 152}, "rms_displacement_along_one_axis_at_298_K_Å": {"Sr": 0.087, "Pb": 0.058, "Zr": 0.06, "O": 0.092}, "rms_displacement_along_one_axis_at_0_K_Å": {"Sr": 0.041, "Pb": 0.027, "Zr": 0.032, "O": 0.061}, "rms_displacement_by_axis_at_298_K_Å": {"Sr": {"a": 0.086, "b": 0.087, "c": 0.087}, "Pb": {"a": 0.058, "b": 0.057, "c": 0.057}, "Zr": {"a": 0.06, "b": 0.06, "c": 0.06}, "O": {"a": 0.09, "b": 0.093, "c": 0.092}}}, "structure": {"cell": {"a": 5.828, "b": 5.91, "c": 10.123, "beta": 125.13}, "sites": [["Sr", "4e", 0.2405, 0.0388, 0.7495], ["Pb", "2a", 0, 0, 0], ["Zr", "2d", 0.5, 0, 0.5], ["O", "4e", 0.1707, 0.2051, 0.4572], ["O", "4e", 0.2508, 0.7147, 0.4549], ["O", "4e", 0.3379, 0.025, 0.2547]], "relaxed_in": "r²SCAN", "starting_structure": "a calculated one from the Alexandria database"}, "ground_state": {"method": "r²SCAN", "program": "dft", "energy_above_hull_meV_per_atom": 0, "magnetic_order": "none"}, "notes_on_the_results": {"notes": ["The optical frequencies at Γ are without the shift of the longitudinal modes, which takes none above the highest.", "The zone's boundary is listed only where a wave doubles the cell. The softest mode there has 40% of its kinetic energy on Pb, 30% on Sr, 15% on Zr and 15% on O, and moves the atoms mostly along a."]}, "run_times": {"this_property": ["r²SCAN single point (20 atoms, 64 k-points): 88 s on 4 vCPUs (Intel Xeon).", "r²SCAN single point, 144 runs: from 10 s (20 atoms, 64 k-points) to 87 s (40 atoms, 32 k-points) on 16 vCPUs (Intel Xeon), summing to 64 min.", "r²SCAN DFPT permittivity and Born charges with their ground state (20 atoms, 36 k-points, further k-points of its own for the field's response): 14 s on 16 vCPUs (AMD EPYC).", "phonopy, phonon spectrum and thermal properties from given force constants (20 atoms): 8 s on 4 vCPUs (AMD EPYC).", "phonopy, phonon density of states from given force constants (20 atoms): 4 s on 4 vCPUs (AMD EPYC).", "phonopy, phonon dispersion from given force constants (20 atoms): 2 s on 4 vCPUs (AMD EPYC).", "Together these used 17 vCPU-hours."]}}